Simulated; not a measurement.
{"formula": "Y12Co6Al", "space_group": "Im-3", "property": "orbital make-up of the electronic states", "method": {"name": "r²SCAN, with Löwdin's projections of the states", "program": "our DFT code", "known_error": "In our tests on 61 crystals, our DFT code and VASP agreed within 0.05 eV on a centre and 1 point on a share nine times in ten, but another choice of orbitals often changes a share by 10 to 60% of itself, and typically moves a centre by 0.1 eV, or by 0.3 for an early metal's d and 0.7 for a metal's p."}, "notes": ["Our DFT code projects the states on free atoms' orbitals, made orthogonal by Löwdin's method, and our own script averages over energy, so counts and shares are approximate.", "A shell's centre is the mean energy of the middle 80% of its filled states, over all its element's atoms, and its marks are the means around their 10% and 90% points. Its count includes its share of the bonds, so a formally empty shell has one too.", "Energies are from the Fermi level, and states are counted down to −12 eV, or −17 for Y 4d and Al 3p. A shell may have gaps between its marks, so its centre is a mean and needn't be a level. Weight in a distant band can pull a mark far out, and the centre too.", "Densities of states are of both spins, and are converged to about 5%, except beside narrow peaks and in dips. Those at the Fermi level are averaged over about 0.1 eV, so beside a steep edge they take in its tail.", "The rest of the states lies in shells that aren't named, such as most elements' outer s, or in no orbital, as between the atoms. Most metals' empty p shells aren't projected on, so their neighbours' counts and shares take in part of that weight.", "The d shell of Y is wide enough to take in part of the neighbours' states, so its weight in the filled states and at the Fermi level can be too high.", "The remaining notes are on the crystal's structure and ground state.", "r²SCAN puts the magnetic metals Cr, Fe and Co too low in energy beside many of their compounds, so one that has been made can seem unstable, most of all where that element is among its competing phases.", "r²SCAN can give a metal moments that are too large, or that the real one lacks, and can choose the wrong order."], "structure": {"cell": {"a": 9.713}, "sites": [["Y", "24g", 0, 0.1905, 0.3006], ["Co", "12e", 0.1116, 0, 0.5], ["Al", "2a", 0, 0, 0]], "relaxed_in": "r²SCAN", "starting_structure": "a calculated one from the Alexandria database"}, "values": {"filled_shells": {"Y 4d": {"electrons_per_atom": 2.1, "centre_eV": -1.44, "lower_mark_eV": -3.1, "upper_mark_eV": -0.3}, "Co 3d": {"electrons_per_atom": 7.9, "centre_eV": -1.8, "lower_mark_eV": -3.0, "upper_mark_eV": -0.6}, "Al 3p": {"electrons_per_atom": 2.7, "centre_eV": -1.29, "lower_mark_eV": -2.9, "upper_mark_eV": -0.3}}, "states_at_the_fermi_level_per_eV_per_atom": 0.74, "mean_states_per_eV_per_atom_in_ranges_from_the_fermi_level": {"−1.5 to 0 eV": 1.28, "−0.3 to 0 eV": 0.96, "0 to 0.3 eV": 0.54, "0 to 1.5 eV": 1.04}, "shares_at_the_fermi_level_percent": {"Y 4d": 56, "Co 3d": 29, "Al 3p": 2, "the rest": 13}, "states_at_the_fermi_level_per_eV_per_atom_of_its_element": {"Y 4d": 0.66, "Co 3d": 0.66, "Al 3p": 0.32}}, "ground_state": {"method": "r²SCAN", "program": "our DFT code", "energy_above_hull_meV_per_atom": 19, "magnetic_order": "ferrimagnetic"}, "notes_on_the_results": {"notes": ["Within 1.5 eV of the Fermi level the density of states, per eV and atom and averaged over about 0.1 eV, is highest (1.75) at −1.15 eV. It stays above half of that from −2.63 to −0.12 eV, which reaches beyond those 1.5 eV. Within 1.5 eV of the Fermi level it is lowest (0.44) at +0.20 eV."]}, "run_times": {"this_property": ["Our DFT code, r²SCAN single point with density of states (19 atoms, 5×5×5 k-mesh, 10×10×10 k-mesh for the density of states, spin-polarised): 74 s on 16 vCPUs (AMD EPYC)."]}}